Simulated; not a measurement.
{"formula": "Sr3SnBi4", "space_group": "Pmn2_1", "property": "orbital make-up of the electronic states", "method": {"name": "r²SCAN+rVV10, with Löwdin's projections of the states", "program": "our DFT code", "known_error": "In our tests on 61 crystals, our DFT code and VASP agreed within 0.05 eV on a centre and 1 point on a share nine times in ten, but another choice of orbitals often changes a share by 10 to 60% of itself, and typically moves a centre by 0.1 eV, or by 0.3 for an early metal's d and 0.7 for a metal's p."}, "notes": ["Our DFT code projects the states on free atoms' orbitals, made orthogonal by Löwdin's method, and our own script averages over energy, so counts and shares are approximate.", "A shell's centre is the mean energy of the middle 80% of its filled states, over all its element's atoms, and its marks are the means around their 10% and 90% points. Its count includes its share of the bonds, so a formally empty shell has one too.", "Energies are from the Fermi level, and states are counted down to −17 eV. A shell may have gaps between its marks, so its centre is a mean and needn't be a level. Weight in a distant band can pull a mark far out, and the centre too.", "Densities of states are of both spins, and are converged to about 5%, except beside narrow peaks and in dips. Those at the Fermi level are averaged over about 0.1 eV, so beside a steep edge they take in its tail.", "The rest of the states lies in shells that aren't named, such as most elements' outer s, or in no orbital, as between the atoms. Most metals' empty p shells aren't projected on, so their neighbours' counts and shares take in part of that weight.", "The empty d shell of Sr is projected on for the shares, and not for the counts.", "The d shell of Sr is wide enough to take in part of the neighbours' states, so its weight at the Fermi level can be too high.", "These states are calculated without spin–orbit coupling, which would split Bi 6p and Sn 5p."], "structure": {"cell": {"a": 11.173, "b": 6.924, "c": 6.913}, "sites": [["Sr", "2a", 0, -0.006, 0], ["Sr", "4b", 0.2458, 0.3206, 0.2711], ["Sn", "2a", 0, 0.3859, 0.5822], ["Bi", "2a", 0, 0.4906, 0.007], ["Bi", "2a", 0, 0.9477, 0.5027], ["Bi", "4b", 0.2434, 0.8155, 0.28]], "relaxed_in": "r²SCAN+rVV10", "starting_structure": "a calculated one from the Alexandria database"}, "values": {"filled_shells": {"Sn 5s": {"electrons_per_atom": 1.7, "centre_eV": -6.57, "lower_mark_eV": -8.6, "upper_mark_eV": -2.5}, "Sn 5p": {"electrons_per_atom": 2.8, "centre_eV": -2.01, "lower_mark_eV": null, "upper_mark_eV": -0.3}, "Bi 6s": {"electrons_per_atom": 1.9, "centre_eV": -10.58, "lower_mark_eV": -11.6, "upper_mark_eV": -7.5}, "Bi 6p": {"electrons_per_atom": 3.9, "centre_eV": -2.01, "lower_mark_eV": -4.0, "upper_mark_eV": -0.5}}, "states_at_the_fermi_level_per_eV_per_atom": 0.53, "mean_states_per_eV_per_atom_in_ranges_from_the_fermi_level": {"−1.5 to 0 eV": 0.65, "−0.3 to 0 eV": 0.55, "0 to 0.3 eV": 0.41, "0 to 1.5 eV": 0.32}, "shares_at_the_fermi_level_percent": {"Bi 6p": 59, "Sr 4d": 19, "Sn 5p": 15, "Bi 6s": 2, "Sn 5s": 1, "the rest": 4}, "states_at_the_fermi_level_per_eV_per_atom_of_its_element": {"Sr 4d": 0.27, "Sn 5s": 0.041, "Sn 5p": 0.62, "Bi 6s": 0.024, "Bi 6p": 0.62}}, "ground_state": {"method": "r²SCAN+rVV10", "program": "our DFT code", "energy_above_hull_meV_per_atom": 103, "magnetic_order": "none"}, "notes_on_the_results": {"notes": ["Part of Sn 5p lies far down, among the s bands, which pull its lower mark down to −6.3 eV, so that isn't given as a value.", "Within 1.5 eV of the Fermi level the density of states, per eV and atom and averaged over about 0.1 eV, is highest (0.83) at −0.50 eV. It stays above half of that from −2.98 to +0.23 eV, which reaches beyond those 1.5 eV. Within 1.5 eV of the Fermi level it is lowest (0.19) at +0.90 eV."]}, "run_times": {"this_property": ["Our DFT code, r²SCAN+rVV10 single point with density of states, 2 runs (16 atoms, 100 k-points, 600-point k-mesh for the density of states): 3.6 to 4.8 min each on 16 vCPUs (Intel Xeon).", "Of these, the runs added for the analysis of the shells (methods run: r²SCAN+rVV10) used 57 vCPU-minutes.", "Of these, the runs added for the analysis of the Fermi level (methods run: r²SCAN+rVV10) used 76 vCPU-minutes.", "A calculation may also rest on runs that weren't added for it."]}}